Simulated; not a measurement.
{"fragment": "CH3CH2CH2CH2", "formula": "C4H9", "face": "Ni₂Al₃(10-11)", "about": "Part of a network of reactions for the thermal atomic layer deposition of Ni2Al3 on itself. The slab was cut from the crystal at rev-vdW-DF2's lattice (a = 4.023, c = 4.895 Å), and is 8.5 Å thick, with its lowest 56% of atoms held and Al outermost. In rev-vdW-DF2 it had the lowest surface energy of 27 endings of 9 low-index faces that aren't polar, each in its smallest cell, at chemical potentials midway between those of the film's equilibria with its two neighbouring solids. In rev-vdW-DF2's tests of this slab with Cl, CO and an adatom, a finer k-mesh than the energies' moved an energy of adsorption by up to 0.01 eV (0.9%), a wider cell (where the site was the same) by 0.01 eV (0.9%), and more held layers by 0.04 eV (2.9%), where the percentages are of those energies' mean size.", "method": "Plane-wave PAW DFT. rev-vdW-DF2 made the structures and vibrations, from starts that learned potentials proposed, and r²SCAN+rVV10, optB88-vdW and RPBE are single points on those structures. optB88-vdW is close kin to rev-vdW-DF2, so their agreement shows little, and RPBE has no dispersion, so it binds large fragments too weakly. A star marks what is adsorbed. Each fragment is alone in its cell on a clean face, where a film that grows is crowded and rough. Energies are electronic, with no zero-point energy unless they say so. The slab is Al60Ni30, with its lowest 50 atoms held, in a cell of 1.21 nm² by 27.5 Å, with a dipole correction. Its k-mesh is 2×2 shifted for structures and 3×3 for energies, which are extrapolated from a Gaussian smearing of 0.2 eV. Each energy had a search for lower electronic states. rev-vdW-DF2's also tested for a magnet, and the other methods have spin only where it found one. Free molecules and solids were relaxed in rev-vdW-DF2 too, in cells and meshes of their own, and each method has one cutoff for them and the slab. Atoms count as bonded within 1.22 times the sum of their covalent radii plus 0.1 Å, and hollows of different stacking aren't told apart. Wavenumbers are with the slab held still, so by the reduced mass the stretch of a bond to one of its atoms is too low, by up to about half where that atom is much the lighter.", "search": "The learned potential PET-MAD relaxed 112 starts, which were made by docking it at random sites. It then tried 64 changes to the lowest. Another learned potential relaxed 144 more starts. DFT relaxed 5 of the proposed structures.", "known_errors": ["Against 9 binding energies of H, O and small molecules on Ru, Rh and Ir, derived from measurements, the mean absolute error was 0.33 eV (29% of the mean size) in rev-vdW-DF2, 0.49 (43%) in r²SCAN+rVV10, 0.33 (29%) in optB88-vdW and 0.29 (25%) in RPBE. In rev-vdW-DF2, all of them were too strong. RPBE's error is mostly that of NH₃ and two alkanes, which it binds too weakly or not at all. In rev-vdW-DF2, 7 differences between them of over 0.2 eV (0.61 on average) were 25% off, and 100% had the right sign. So rev-vdW-DF2 missed our pass mark (0.2 eV and 25%, with differences under 50% off and 85% right in sign). Trends between faces are barely tested. No measured case had a halogen, a precursor or a large ligand, or was on Mo or a compound.", "A random 75 early fragments were searched again, about three times as hard and from another seed. In rev-vdW-DF2 that found a state over 0.1 eV lower (3% of a mean formation energy) in 6 of them, by at most 0.8 eV. The larger ones among them had had about 50 to 65 starts on PET-MAD, where later ones have 112."], "first_starts_that_became_something_else_on_PET-MAD": {"CH3CH2CHCH2* + H*": 1}, "formation_energy_eV": {"reaction": "4 CH4(g) → CH3CH2CH2CH2* + 3.5 H2(g)", "rev-vdW-DF2": 1.61, "r²SCAN+rVV10": 1.87, "optB88-vdW": 1.52, "RPBE": 2.72, "range": "1.20 eV, 62% of their mean size (0.35 eV without RPBE)", "signs": "agree"}, "in_rev-vdW-DF2": {"bonded": "C to 1 Al", "bonds_to_the_slab_Å": {"C1–Al(s)": [2.03]}, "own_bonds_Å": {"C1–C4": 1.53, "C4–C7": 1.52, "C7–C10": 1.52}, "bader_charge_e": -0.78, "bader_charges_e": {"C1": -0.63, "C4": 0.05, "C7": 0.06, "C10": 0.03}, "work_function_eV": {"clean": 3.87, "with_it": 3.74}, "largest_move_of_a_slab_atom_Å": 0.39, "structure_Å": "C1 0.00 0.00 2.32; H2 -0.96 -0.49 2.58; H3 -0.12 1.06 2.61; C4 1.14 -0.63 3.13; H5 1.08 -0.32 4.19; H6 2.12 -0.26 2.77; C7 1.15 -2.15 3.08; H8 1.16 -2.47 2.01; H9 0.20 -2.55 3.49; C10 2.35 -2.80 3.77; H11 2.37 -2.53 4.84; H12 3.29 -2.45 3.33; H13 2.32 -3.89 3.69; Al(s) 0.15 0.00 0.30"}, "run_times": ["a search for a fragment's poses with the learned potential PET-MAD (103 atoms): 566 s on 16 vCPUs (AMD EPYC).", "relaxations with a learned potential, and not DFT (103 atoms): 22 s on one shared H100.", "rev-vdW-DF2 relaxation of a slab, 6 runs (90 to 103 atoms): 31 to 425 s each on 16 vCPUs (AMD EPYC, Intel Xeon).", "rev-vdW-DF2 single point on a slab, with a search for lower electronic states, 3 runs (90 to 103 atoms): 22 to 587 s each on 16 vCPUs (AMD EPYC, Intel Xeon).", "r²SCAN+rVV10 single point on a slab, with a search for lower electronic states, 2 runs (90 to 103 atoms): 209 to 335 s each on 16 vCPUs (Intel Xeon).", "optB88-vdW single point on a slab, with a search for lower electronic states, 2 runs (90 to 103 atoms): 48 to 123 s each on 16 vCPUs (AMD EPYC, Intel Xeon).", "RPBE single point on a slab, with a search for lower electronic states, 2 runs (90 to 103 atoms): 58 to 205 s each on 16 vCPUs (AMD EPYC, Intel Xeon).", "rev-vdW-DF2 force constants of an adsorbate by finite differences in the DFT code, 3 runs (103 atoms): 375 to 773 s each on 16 vCPUs (AMD EPYC)."]}